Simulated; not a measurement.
{"formula": "Y", "space_group": "P6_3/mmc", "property": "sound speeds, the Debye temperature, and rough estimates of the thermal conductivity", "method": {"name": "Christoffel's equation for sound, starting from the crystal as relaxed in BLYP", "program": "dft", "run_in": "BLYP", "by_quantity": ["Debye temperature, longitudinal speed of sound, transverse speed of sound: BLYP, from the elastic constants"], "in_general": "The elastic constants, from strained cells in the ground state's own method, give the speeds and the Debye temperature. Cahill's model gives the conductivity of a glass, and Slack's formula a rough one for the crystal, with no scattering calculated and the anharmonicity guessed from Poisson's ratio. In our test on 51 measured crystals, with r²SCAN's elastic constants, Slack's was typically off by a factor of 2.6, either way. The ground state's own program gives the stresses. Our own scripts fit the elastic constants to them, and apply the published formulas."}, "structure": {"cell": {"a": 3.691, "c": 5.717}, "sites": [["Y", "2c", "1/3", "2/3", 0.25]], "relaxed_in": "BLYP", "starting_structure": "a measured one from the Crystallography Open Database"}, "values": {"longitudinal_sound_speed_of_a_polycrystal_in_km/s": 4.04, "shear_sound_speed_of_a_polycrystal_in_km/s": 2.34, "Debye_mean_of_the_sound_speeds_in_km/s": 2.6, "highest_sound_speed_in_any_direction_in_km/s": 4.16, "lowest_sound_speed_in_any_direction_in_km/s": 2.3, "acoustic_impedance_of_a_polycrystal_in_MRayl": 17.7, "Debye_temperature_from_the_elastic_constants_in_K": 239, "least_lattice_thermal_conductivity_at_300_K_by_Cahill's_model_in_W/(m_K)": 0.45, "lattice_thermal_conductivity_at_300_K_by_Slack's_formula_in_W/(m_K)": null}, "notes_on_the_results": {"notes": ["Sound, from the elastic constants by the DFT code's BLYP: in a polycrystal 4.04 km/s lengthwise and 2.34 in shear, from a bulk modulus of 39.4 GPa, a shear modulus of 23.9 GPa and a density of 4.38 g/cm³. Its acoustic impedance is 17.7 MRayl.", "The three waves' speeds in km/s are 4.03, 2.34 and 2.30 along a; 4.16, 2.30 and 2.30 along c. Over all directions they range from 2.30 to 4.16.", "Debye temperature: 239 K, from a mean speed of 2.60 km/s, which is over the single crystal's directions and weights the slowest waves most.", "Cahill's model gives 0.45 W/(m K) at 300 K for the conductivity that its lattice would have as a glass, which is roughly the least that it could have.", "In BLYP it is a metal, whose electrons carry and scatter heat, so Slack's estimate is left out."]}, "run_times": {"this_calculation": ["BLYP relaxation in a fixed cell for the elastic constants, 2 runs (2 atoms, 6,776 k-points, 1 step): 3 s each on 4 vCPUs (AMD EPYC).", "BLYP relaxation in a fixed cell for the elastic constants, 2 runs (2 atoms, 6,776 k-points, 3 steps): 29 to 30 s each on 16 vCPUs.", "Together these used 16 vCPU-minutes."]}}